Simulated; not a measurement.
{"formula": "Fe3BO6", "space_group": "Pnma", "property": "magnetocrystalline anisotropy and orbital moments", "method": {"name": "r²SCAN with spin–orbit coupling, in the projected form, by second variation, without the spins' canting", "program": "dft", "known_error": "On insulators with first-row d³ or high-spin d⁵ ions in our tests, it missed the measured anisotropy by up to 0.35 meV per magnetic atom. On eight of those in the DFT code, second variation missed by up to 0.13 meV, which was half of that crystal's measured value, and gave the wrong sign for one with a tiny anisotropy. r²SCAN has no unique form for spins that can tilt. On 60 random magnets with small cells, in the DFT code but with older PAW data and coarser k-meshes, the spin–orbit part in its multicollinear form, which we trust less, differed from the projected form's by a median of 21%, and had the other sign for 6."}, "notes": ["The anisotropy is for 0 K, and includes the dipolar energy. We haven't tested the orbital moments against measurements.", "The remaining notes are on the crystal's structure and ground state.", "In our tests on oxides, the gap in r²SCAN with a U missed measured ones by 0.5 eV on average, and was about as often too wide as too narrow.", "r²SCAN+U can choose the wrong magnetic order, or give one to a crystal that really has none."], "caution": "Some of these results are doubtful; see the notes after them.", "values": {"anisotropy_constant_MJ_per_m3": 0.014, "anisotropy_energy_meV_per_magnetic_atom": 0.0028, "easy_axis": "c", "hard_axis": "b", "direction_is_clear_of_the_known_error": false, "orbital_moments_μB": {"spins along c": {"Fe1": 0.018, "Fe2": 0.017}, "spins along a": {"Fe1": 0.017, "Fe2": 0.016}}}, "structure": {"cell": {"a": 10.06, "b": 8.549, "c": 4.474}, "sites": [["Fe", "4c", 0.0874, 0.25, 0.0256], ["Fe", "8d", 0.1288, 0.5646, 0.5195], ["B", "4c", 0.2827, 0.25, 0.5894], ["O", "4c", 0.2814, 0.25, 0.2684], ["O", "4c", 0.4189, 0.25, 0.7249], ["O", "8d", 0.0348, 0.0824, 0.2656], ["O", "8d", 0.2148, 0.1119, 0.7342]], "relaxed_in": "r²SCAN+U (U = 2.5 eV on Fe)", "starting_structure": "a measured one from the Crystallography Open Database"}, "ground_state": {"method": "r²SCAN+U", "program": "dft", "energy_above_hull_meV_per_atom": 3, "magnetic_order": "antiferromagnetic"}, "notes_on_the_results": {"notes": ["In the calculated order, spins are parallel out to 3.27 Å, and opposed in all of the Fe1–Fe2 pairs at 3.37 Å and in all of the Fe2–Fe2 pairs at 3.49 Å. An element's sites are numbered as they come in the structure. The real crystal's pattern can be another.", "Spin–orbit coupling is added to the collinear state by second variation. In r²SCAN the spin moments within atomic spheres are Fe1 ±3.66, Fe2 ±3.77, O1 ±0.16, O2 ±0.06, O3 ±0.13 μB. This calculation leaves out the U, so its moments and gap differ from the ground state's. Without spin–orbit coupling, and on a rough k-mesh, the gap is about 1.3 eV.", "The easiest direction comes out as c. Spins along a cost 0.0028 meV per magnetic atom more, and along b, the hardest, 0.0302. The barrier between the first two is K = 0.0140 MJ/m³, to within about 0.0002 from the k-points and their smearing. K is less than semilocal functionals usually miss by in an insulator, so which direction is easier isn't settled.", "In meV per magnetic atom, the energy along a less that along c is made of +0.052 from spin–orbit coupling in second variation and −0.050 from the dipolar fields between the atoms (without a sample's shape). Half the change in each element's spin–orbit energy is Fe +0.048, B +0.000, O +0.003. That splits what two elements cause together equally between them, and would add up to the first part if second order were exact.", "Orbital moments are means over a site's atoms, projected on orthogonalised (Löwdin) atomic orbitals, in second variation, and positive where parallel to the atom's spin.", "The dipolar part is summed over the spin density of the run without spin–orbit coupling. It leaves out each atom's field on itself, taking an atom to be all the points that lie nearest to it. With touching spheres as the atoms, it would be −0.046 meV per magnetic atom, in place of −0.050.", "In its projected form, r²SCAN sees the spin density only along the direction that is being tested, so a tilt of the spins away from that direction has no exchange field. Symmetry lets the spins cant when they lie along some of these directions. The projected form leaves out the energy of that canting, which can exceed the whole anisotropy, and reverse its sign. Second variation in the multicollinear form, which includes canting but can also give an ion a false anisotropy, above all one of spin ½, would make the whole energy along a less that along c +0.058 meV per magnetic atom, in place of +0.003.", "The finest k-mesh has 360 points, with a smearing of 0.05 eV. The directions are compared by their free energies at that smearing. The PAW data and the cutoff, of 594 eV, are the defaults of the DFT code."]}, "run_times": {"this_property": ["r²SCAN single point (40 atoms, 45 k-points, spin-polarised): 28 s on 8 vCPUs (Intel Xeon).", "NumPy and SciPy, dipolar sum over the spin density: 28 s on 8 vCPUs (Intel Xeon).", "r²SCAN single point with force-theorem magnetic anisotropy, continued from the converged state, 2 runs (40 atoms, 45 k-points, 360-point k-mesh for the non-self-consistent bands, spin-polarised): 6.0 to 7.8 min each on 8 vCPUs (Intel Xeon).", "Together these used 2.0 vCPU-hours."]}}